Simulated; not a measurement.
{"formula": "PrCu3Fe4O12", "space_group": "Im-3", "property": "surface energy and band edges", "of": {"face": "(2 1 1)", "terminations": ["PrFeO2 (out of PrCuFe2O2), with O at 0.44 Å and O at 1.07 Å beneath it as cut", "O, with CuFe (out of PrCuFe2O2) at 0.63 Å and O at 1.07 Å beneath it as cut"]}, "method": {"name": "r²SCAN+U (U = 2.5 eV on Fe) on a slab", "program": "our DFT code"}, "notes": ["The cut isn't flat, but goes round some atoms.", "The cut breaks 11.9 Fe–O (2.01 Å), 8.9 Pr–O (2.62 Å) and 3.0 Cu–O (1.86 Å) bonds per nm², for the two new faces together.", "The slab's two sides differ, so its energy and stress are their means, and any pair of numbers is in the order of the terminations.", "With a U, the d or f electrons at a face may have several states, and no other was sought.", "The slab is bare and stoichiometric. A learned potential (PET-OMat) chose its cut and starting positions, from which r²SCAN+U relaxed it, with its middle held.", "The remaining notes are on the crystal's structure and ground state.", "The measured crystal that matches it was made under high pressure, and may be only metastable at normal pressure.", "Pr is calculated as trivalent, with its 4f electrons held in the core, so their moment and levels are left out. Its PAW file is pslibrary's, regenerated with an added f projector that was set by agreement with VASP.", "Pr's filled 4f level can really lie above the anions' bands, and narrow the gap greatly.", "In our tests on oxides, the gap in r²SCAN with a U missed measured ones by 0.5 eV on average, and was about as often too wide as too narrow.", "r²SCAN+U can choose the wrong magnetic order, or give one to a crystal that really has none."], "caution": "Some of these results are doubtful; see the notes after them.", "structure": {"cell": {"a": 7.412}, "sites": [["Pr", "2a", 0, 0, 0], ["Cu", "6b", 0, 0.5, 0.5], ["Fe", "8c", 0.25, 0.25, 0.25], ["O", "24g", 0, 0.1667, 0.312]], "relaxed_in": "r²SCAN+U (U = 2.5 eV on Fe)", "starting_structure": "a measured one from the Crystallography Open Database", "slab": {"atoms": 240, "thickness_A": 18.2, "surface_cell": {"a": 10.48, "b": 12.84, "gamma": 90.0}}}, "values": {"mean_surface_energy_J_per_m2": null, "ionisation_energy_eV": null, "electron_affinity_eV": null}, "ground_state": {"method": "r²SCAN+U", "program": "our DFT code", "energy_above_hull_meV_per_atom": 0, "magnetic_order_without_4f_moments": "antiferromagnetic"}, "notes_on_the_results": {"notes": ["The slab, or the cell that it's set against, may not have kept the crystal's state of spins and orbitals, since the slab has under a quarter of that cell's gap. So its figures are unreliable, and none is given as a value."], "on_the_method": {"known_error": "None applies, since it gives no value."}}, "run_times": {"this_property": ["The learned potential PET-OMat, first guess at the structure, which DFT may not use (40 atoms): 14 s on 4 vCPUs (AMD EPYC).", "The learned potential PET-OMat, screening and relaxations of candidate slabs, 7 runs: from 9 s (at most 96 atoms) to 4.2 min (at most 196 atoms, 1 face) on 16 vCPUs, summing to 16 min.", "Our DFT code, r²SCAN+U single point, 14 runs (spin-polarised): from 58 s (80 atoms, 6 k-points, cell with vacuum) to 21 min (240 atoms, 4 k-points, cell with vacuum) on 16 vCPUs, summing to 2.3 h.", "Our DFT code, r²SCAN+U single point, 4 runs (40 atoms, spin-polarised): from 59 s (30 k-points) to 1.8 min (24 k-points) on 4 vCPUs, summing to 5.2 min.", "Our DFT code, r²SCAN+U single point, 4 runs (30 k-points, spin-polarised, cell with vacuum): from 12 min (160 atoms) to 96 min (240 atoms) on 32 vCPUs, summing to 3.3 h.", "Our DFT code, r²SCAN+U relaxation in a fixed cell, 5 runs (spin-polarised, cell with vacuum): from 3.0 min (80 atoms, 6 k-points, 7 steps) to 26 min (160 atoms, 4 k-points, 25 steps) on 16 vCPUs (AMD EPYC), summing to 59 min.", "Our DFT code, r²SCAN+U relaxation in a fixed cell, 4 runs (12 k-points, spin-polarised, cell with vacuum): from 13 min (160 atoms, 6 steps) to 40 min (240 atoms, 10 steps) on 32 vCPUs, summing to 97 min.", "Our DFT code, r²SCAN+U single point with band energies (120 atoms, 48 k-points, bands at 14 k-points, spin-polarised, cell with vacuum): 17 min on 16 vCPUs (AMD EPYC).", "Our DFT code, r²SCAN+U single point with band energies (40 atoms, 3×3×3 k-mesh, bands at 1 k-point, spin-polarised): 34 s on 4 vCPUs (Intel Xeon).", "Our DFT code, r²SCAN+U single point with band energies, 2 runs (240 atoms, 30 k-points, bands at 14 k-points, spin-polarised, cell with vacuum): 71 to 93 min each on 32 vCPUs (Intel Xeon).", "Our DFT code, HSE06 single point with band energies (40 atoms, 3×3×3 k-mesh, bands at 2 k-points, spin-polarised): 4.2 min on 32 vCPUs (AMD EPYC).", "Our DFT code, HSE06 single point, with its SCF unconverged (80 atoms, 6 k-points, spin-polarised, cell with vacuum): 15 min on 32 vCPUs (AMD EPYC).", "Our DFT code, HSE06 single point (80 atoms, 6 k-points, spin-polarised, cell with vacuum): 2.9 h on 32 vCPUs (AMD EPYC).", "Together these used 409 vCPU-hours.", "These runs were for 5 cuts of its faces together."]}}